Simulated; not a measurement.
{"formula": "Sr2ZnTe2F2", "space_group": "P-4m2", "property": "band gap", "method": {"name": "HSE06, without phonons or spin–orbit coupling, but for the values that name the coupling", "program": "dft", "known_error": "In our tests on 150 semiconductors to which it gave 1 to 4 eV, HSE06 missed the measured gap by 0.3 eV on average, and was up to about 1 eV too narrow in ionic ones."}, "notes": ["HSE06's band edges were sought on its k-mesh, at points where the ground state's bands lie at or near their edges, and where its own levels pointed to a narrower gap. So a place that symmetry doesn't fix is usually taken from those bands, and is only rough.", "The change that spin–orbit coupling makes to the gap is from HSE06 made self-consistent with it.", "In our tests on 16 gaps under 4 eV, HSE06 with the coupling was 0.2 eV narrower than measured on average, and it can be 1 eV narrower in an ionic crystal.", "Coordinates of k are in the reciprocal axes of the conventional cell."], "values": {"band_gap_eV": 2.68, "gap_type": "indirect, but nearly direct", "valence_top_at": "near k = (0.29, 0, 0)", "conduction_bottom_at": "Γ", "least_direct_gap_eV": 2.7, "least_direct_gap_at": "Γ", "band_gap_with_spin_orbit_eV": 2.43, "gap_type_with_spin_orbit": "direct, or nearly so", "least_direct_gap_with_spin_orbit_eV": 2.43}, "structure": {"cell": {"a": 4.24, "c": 9.348}, "sites": [["Sr", "2g", 0, 0.5, 0.3569], ["Zn", "1a", 0, 0, 0], ["Te", "2g", 0, 0.5, 0.8273], ["F", "1c", 0.5, 0.5, 0.5], ["F", "1d", 0, 0, 0.5]], "relaxed_in": "r²SCAN", "starting_structure": "a calculated one from the Open Quantum Materials Database"}, "ground_state": {"method": "r²SCAN", "program": "dft", "energy_above_hull_meV_per_atom": 26, "band_gap_eV": 2.28, "band_gap_with_spin_orbit_eV": 2.07, "magnetic_order": "none"}, "run_times": {"this_property": ["HSE06 single point with band energies, 2 runs (7 atoms): 9 s (32 k-points, bands at 1 k-point) and 16 s (64 k-points, bands at 3 k-points) on 16 vCPUs (AMD EPYC).", "HSE06+SOC single point with band energies (7 atoms, 32 k-points, bands at 1 k-point): 42 s on 16 vCPUs (AMD EPYC).", "Together these used 18 vCPU-minutes."]}}